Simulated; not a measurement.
{"formula": "Mo2S3", "space_group": "P2_1/m", "property": "relaxed structure and ground state", "method": {"name": "vdW-DF3-opt2", "program": "VASP 6.6.1", "in_general": "The crystal is relaxed with density functional theory in VASP, a plane-wave PAW code, using vdW-DF3-opt2, a nonlocal van der Waals functional, with spin. DFT starts from a learned potential's guess (PET-MAD or PET-OMat) where that lies near the starting structure, and from the starting structure too where the guess goes far. A few collinear magnetic orders are tried wherever a moment survives, and the relaxation keeps the starting symmetry unless such an order lowers it. All this is at 0 K, for perfectly ordered crystals, without zero-point energy, spin–orbit coupling or a Hubbard U. VASP gives the energies, forces and stresses, and our own optimiser moves the atoms and the cell, with the stress corrected for the finite cutoff."}, "structure": {"cell": {"a": 6.096, "b": 3.185, "c": 8.603, "beta": 102.54}, "sites": [["Mo", "2e", 0.1093, 0.25, 0.1273], ["Mo", "2e", 0.312, 0.25, 0.5103], ["S", "2e", 0.5071, 0.25, 0.3007], ["S", "2e", 0.7239, 0.25, 0.0163], ["S", "2e", 0.9745, 0.25, 0.6578]], "relaxed_in": "vdW-DF3-opt2", "starting_structure": "a measured one from the Crystallography Open Database", "before_relaxation": {"space_group": "P2_1/m", "cell": {"a": 6.092, "b": 3.208, "c": 8.634, "beta": 102.43}, "sites": [["Mo", "2e", 0.108, 0.25, 0.132], ["Mo", "2e", 0.31, 0.25, 0.509], ["S", "2e", 0.505, 0.25, 0.303], ["S", "2e", 0.729, 0.25, 0.016], ["S", "2e", 0.963, 0.25, 0.661]]}}, "values": {"volume_Å3_per_atom": 16.3, "density_g_per_cm3": 5.87, "formation_energy_eV_per_atom": -0.813, "band_gap_eV": 0.0, "magnetic_order": "none"}, "measured": ["Measured at an unlisted temperature: a = 6.092 Å, b = 3.208 Å, c = 8.634 Å and β = 102.43° (Journal of Solid State Chemistry 2, 188, 1970; COD 1527605). The relaxed volume is 1.1% smaller. In the measured cell, the relaxed fractional coordinates put every atom within 0.09 Å of its measured place."], "notes_on_the_results": {"notes": ["Relaxed Mo₂S₃: space group P2_1/m, 10 atoms in the primitive cell, 16.30 Å³ per atom, 5.87 g/cm³", "Neighbours: Mo1 has 6 S at 2.34 to 2.57 Å and 5 Mo (2 at 2.80, 2 at 3.18 and 1 at 3.26 Å) [MoS₆ octahedron, uneven bonds, angles 76 to 107°]. Mo2 has 6 S (3 at 2.37, 2 at 2.57 and 1 at 2.64 Å) and 5 Mo (2 at 2.83, 2 at 3.18 and 1 at 3.26 Å) [MoS₆ octahedron, uneven bonds, angles 76 to 107°]. S1 has 4 Mo (3 at 2.37 and 1 at 2.56 Å). S2 has 3 Mo (1 at 2.34 and 2 at 2.37 Å). S3 has 5 Mo (4 at 2.57 and 1 at 2.64 Å).", "Formation energy: −0.813 eV per atom, from bcc Mo (space group Im-3m) and orthorhombic S₈ (space group Fddd).", "Magnetism: no moments. No lower state came from starting with parallel spins.", "Band gap (vdW-DF3-opt2): none, so it is a metal. The density of states at the Fermi level, averaged over about 0.1 eV, is 0.47 per eV per atom."]}, "run_times": {"this_calculation": ["VASP, vdW-DF3-opt2 single point, 4 runs (10 atoms): from 59 s (144 k-points, light settings) to 2.9 min (144 k-points, spin-polarised, light settings) on 16 vCPUs, summing to 7.1 min.", "The learned potential PET-OMat, finite-difference Hessian to precondition DFT's relaxation, 2 runs (10 atoms): 12 s each on 4 vCPUs (AMD EPYC).", "VASP, vdW-DF3-opt2 relaxation, 2 runs (10 atoms): 5.4 min (120 k-points, 5 steps) and 5.6 min (294 k-points, 3 steps) on 16 vCPUs (AMD EPYC).", "VASP, vdW-DF3-opt2 single point with band energies (10 atoms, 294 k-points, bands at 216 k-points): 3.6 min on 16 vCPUs (AMD EPYC).", "Together these used 5.8 vCPU-hours."]}}